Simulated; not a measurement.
{"series": "Crystals in Cmcm with 2 Ni and 2 X in the primitive cell: Hall coefficients", "what_changes": "the element X, and at times its site or the structure's type", "about": "These values are gathered from the members' own records, and the series may have further members that aren't given here. A pair of members is compared in the methods that have both. The methods disagree on it if two put it in opposite orders, each by more than any stated margin, and it's otherwise too close to tell if one is within that margin. Signs are counted likewise. A percentage is null where the mean size is within the margin. Agreement between methods doesn't show that they're right.", "quantities": [{"quantity": "the mean weak-field Hall coefficient at 295 K, for equal mean free paths, in 1e-10 m³/C", "methods_and_checks": ["Plane-wave PAW DFT, on perfect crystals at zero pressure, some of which may really be disordered, or stable only at another pressure or temperature. The main method is r²SCAN. Every method takes the main one's 0 K lattice. The transport is semiclassical, and the scattering isn't calculated: all states are assumed to have equal paths. The mean is a third of the Hall tensor's trace, and is negative for electrons. Our Hall coefficients missed their lab check, which was fixed beforehand for equal paths. In 15 nonmagnetic compounds at room temperature, two of them silicides and none an aluminide, the main method's differed from the measured ones by a median 59%, with one sign wrong, and 5 of 14 elements' signs were wrong too. For equal times the compounds' differed by 57%, with no sign wrong. With the phonons' own scattering they differed by 39%, with no sign wrong, in the 14 that gave a value. Most of the measurements are of films or were read off figures, and three doubtful ones were left out. Other studies of three of our worst misses, which we looked for only afterwards, differ from those used by up to tenfold and lie nearer to ours, so these figures may overstate our errors up to twofold."], "members": [{"member": "NiB (Cmcm)", "note": "In HSE06 the program warned of a possible lower state, with a gap or unpaired spins, though true metals can get that warning too. None was searched for.", "r²SCAN": 1.53, "PBEsol": 1.59, "LAK": 1.5, "HSE06": 1.27}, {"member": "TiNi (Cmcm)", "note": "In HSE06 the program warned of a possible lower state, with a gap or unpaired spins, though true metals can get that warning too. None was searched for. In r²SCAN its bands' parts of the mean Hall coefficient for equal paths nearly cancel, so unequal scattering could change even its sign.", "r²SCAN": -1.74, "PBEsol": -1.05, "LAK": -1.85, "HSE06": -3.11}, {"member": "ZrNi (Cmcm)", "note": "In HSE06 the program warned of a possible lower state, with a gap or unpaired spins, though true metals can get that warning too. None was searched for. Its lattice has imaginary harmonic phonons at 295 K in PBEsol, of up to 1.3i meV. Whether the real crystal keeps this structure wasn't calculated. For a field along at least one axis, the Hall coefficient's sign depends on the scattering. In r²SCAN its bands' parts of the mean Hall coefficient for equal paths nearly cancel, so unequal scattering could change even its sign.", "r²SCAN": -0.261, "PBEsol": -0.138, "LAK": -0.647, "HSE06": -1.36, "r²SCAN with spin–orbit coupling": -0.297}, {"member": "LaNi (Cmcm)", "note": "In HSE06 the program warned of a possible lower state, with a gap or unpaired spins, though true metals can get that warning too. None was searched for. For a field along at least one axis, the Hall coefficient's sign depends on the scattering. In r²SCAN its ρλ differs 2.3-fold between directions, so a polycrystal's Hall coefficient can lie far from this mean.", "r²SCAN": -0.956, "PBEsol": -0.973, "LAK": -0.935, "HSE06": -1.05, "r²SCAN with spin–orbit coupling": -1.05}, {"member": "HfNi (Cmcm)", "note": "In HSE06 the program warned of a possible lower state, with a gap or unpaired spins, though true metals can get that warning too. None was searched for. For a field along at least one axis, the Hall coefficient's sign depends on the scattering. In r²SCAN its bands' parts of the mean Hall coefficient for equal paths nearly cancel, so unequal scattering could change even its sign.", "r²SCAN": -0.334, "PBEsol": -0.39, "LAK": 0.211, "HSE06": -0.47, "r²SCAN with spin–orbit coupling": -0.223}], "agreement": {"margin": 0.05, "all methods": {"on_each_member's_sign": {"agree": 4, "disagree": 1}, "on_each_pair's_order": {"agree": 8, "disagree": 2}}, "PBEsol against r²SCAN": {"on_each_member's_sign": {"agree": 5, "disagree": 0}, "on_each_pair's_order": {"agree": 10, "disagree": 0}, "mean_difference": 0.16, "mean_absolute_difference_as_percent_of_the_mean_size": 19.6, "mean_absolute_difference_in_changes_between_members_as_percent_of_their_mean_size": 22.6}, "LAK against r²SCAN": {"on_each_member's_sign": {"agree": 4, "disagree": 1}, "on_each_pair's_order": {"agree": 9, "disagree": 1}, "mean_difference": 0.008, "mean_absolute_difference_as_percent_of_the_mean_size": 22.7, "mean_absolute_difference_in_changes_between_members_as_percent_of_their_mean_size": 27.5}, "HSE06 against r²SCAN": {"on_each_member's_sign": {"agree": 5, "disagree": 0}, "on_each_pair's_order": {"agree": 8, "disagree": 2}, "mean_difference": -0.592, "mean_absolute_difference_as_percent_of_the_mean_size": 61.4, "mean_absolute_difference_in_changes_between_members_as_percent_of_their_mean_size": 48.6}, "r²SCAN with spin–orbit coupling against r²SCAN": {"on_each_member's_sign": {"agree": 3, "disagree": 0}, "on_each_pair's_order": {"agree": 2, "disagree": 1}, "mean_difference": -0.00633, "mean_absolute_difference_as_percent_of_the_mean_size": 15.5, "mean_absolute_difference_in_changes_between_members_as_percent_of_their_mean_size": 29.5}}}, {"quantity": "the mean weak-field Hall coefficient at 295 K, for equal relaxation times, in 1e-10 m³/C", "methods_and_checks": ["Plane-wave PAW DFT, on perfect crystals at zero pressure, some of which may really be disordered, or stable only at another pressure or temperature. The main method is r²SCAN. Every method takes the main one's 0 K lattice. The transport is semiclassical, and the scattering isn't calculated: all states are assumed to have equal times. The mean is a third of the Hall tensor's trace, and is negative for electrons. Our Hall coefficients missed their lab check, which was fixed beforehand for equal paths. In 15 nonmagnetic compounds at room temperature, two of them silicides and none an aluminide, the main method's differed from the measured ones by a median 59%, with one sign wrong, and 5 of 14 elements' signs were wrong too. For equal times the compounds' differed by 57%, with no sign wrong. With the phonons' own scattering they differed by 39%, with no sign wrong, in the 14 that gave a value. Most of the measurements are of films or were read off figures, and three doubtful ones were left out. Other studies of three of our worst misses, which we looked for only afterwards, differ from those used by up to tenfold and lie nearer to ours, so these figures may overstate our errors up to twofold."], "members": [{"member": "NiB (Cmcm)", "note": "In HSE06 the program warned of a possible lower state, with a gap or unpaired spins, though true metals can get that warning too. None was searched for.", "r²SCAN": 1.79, "PBEsol": 1.88, "LAK": 1.76, "HSE06": 1.43}, {"member": "TiNi (Cmcm)", "note": "In HSE06 the program warned of a possible lower state, with a gap or unpaired spins, though true metals can get that warning too. None was searched for. In r²SCAN its bands' parts of the mean Hall coefficient for equal paths nearly cancel, so unequal scattering could change even its sign.", "r²SCAN": -3.15, "PBEsol": -2.82, "LAK": -3.39, "HSE06": -3.86}, {"member": "ZrNi (Cmcm)", "note": "In HSE06 the program warned of a possible lower state, with a gap or unpaired spins, though true metals can get that warning too. None was searched for. Its lattice has imaginary harmonic phonons at 295 K in PBEsol, of up to 1.3i meV. Whether the real crystal keeps this structure wasn't calculated. For a field along at least one axis, the Hall coefficient's sign depends on the scattering. In r²SCAN its bands' parts of the mean Hall coefficient for equal paths nearly cancel, so unequal scattering could change even its sign.", "r²SCAN": -1.59, "PBEsol": -1.3, "LAK": -2.16, "HSE06": -2.88, "r²SCAN with spin–orbit coupling": -1.61}, {"member": "LaNi (Cmcm)", "note": "In HSE06 the program warned of a possible lower state, with a gap or unpaired spins, though true metals can get that warning too. None was searched for. For a field along at least one axis, the Hall coefficient's sign depends on the scattering. In r²SCAN its ρλ differs 2.3-fold between directions, so a polycrystal's Hall coefficient can lie far from this mean.", "r²SCAN": -1.01, "PBEsol": -1.04, "LAK": -1.08, "HSE06": -1.21, "r²SCAN with spin–orbit coupling": -1.02}, {"member": "HfNi (Cmcm)", "note": "In HSE06 the program warned of a possible lower state, with a gap or unpaired spins, though true metals can get that warning too. None was searched for. For a field along at least one axis, the Hall coefficient's sign depends on the scattering. In r²SCAN its bands' parts of the mean Hall coefficient for equal paths nearly cancel, so unequal scattering could change even its sign.", "r²SCAN": -2.72, "PBEsol": -2.33, "LAK": -2.64, "HSE06": -3.52, "r²SCAN with spin–orbit coupling": -2.11}], "agreement": {"margin": 0.05, "all methods": {"on_each_member's_sign": {"agree": 5, "disagree": 0}, "on_each_pair's_order": {"agree": 10, "disagree": 0}}, "PBEsol against r²SCAN": {"on_each_member's_sign": {"agree": 5, "disagree": 0}, "on_each_pair's_order": {"agree": 10, "disagree": 0}, "mean_difference": 0.214, "mean_absolute_difference_as_percent_of_the_mean_size": 11.0, "mean_absolute_difference_in_changes_between_members_as_percent_of_their_mean_size": 9.3}, "LAK against r²SCAN": {"on_each_member's_sign": {"agree": 5, "disagree": 0}, "on_each_pair's_order": {"agree": 10, "disagree": 0}, "mean_difference": -0.166, "mean_absolute_difference_as_percent_of_the_mean_size": 9.6, "mean_absolute_difference_in_changes_between_members_as_percent_of_their_mean_size": 13.0}, "HSE06 against r²SCAN": {"on_each_member's_sign": {"agree": 5, "disagree": 0}, "on_each_pair's_order": {"agree": 10, "disagree": 0}, "mean_difference": -0.672, "mean_absolute_difference_as_percent_of_the_mean_size": 32.7, "mean_absolute_difference_in_changes_between_members_as_percent_of_their_mean_size": 22.6}, "r²SCAN with spin–orbit coupling against r²SCAN": {"on_each_member's_sign": {"agree": 3, "disagree": 0}, "on_each_pair's_order": {"agree": 3, "disagree": 0}, "mean_difference": 0.193, "mean_absolute_difference_as_percent_of_the_mean_size": 12.0, "mean_absolute_difference_in_changes_between_members_as_percent_of_their_mean_size": 36.8}}}, {"quantity": "the mean weak-field Hall coefficient at 295 K, for the phonons' own scattering, in 1e-10 m³/C", "methods_and_checks": ["Plane-wave PAW DFT, on perfect crystals at zero pressure, some of which may really be disordered, or stable only at another pressure or temperature. The main method is r²SCAN. The linearised Boltzmann equation was solved at 295 K, at each functional's own 0 K lattice and without spin–orbit coupling, with harmonic phonons and their couplings from density-functional perturbation theory. It leaves out thermal expansion, anharmonicity, defects and all other scattering. The mean is a third of the Hall tensor's trace, and is negative for electrons. Our Hall coefficients missed their lab check, which was fixed beforehand for equal paths. In 15 nonmagnetic compounds at room temperature, two of them silicides and none an aluminide, the main method's differed from the measured ones by a median 59%, with one sign wrong, and 5 of 14 elements' signs were wrong too. For equal times the compounds' differed by 57%, with no sign wrong. With the phonons' own scattering they differed by 39%, with no sign wrong, in the 14 that gave a value. Most of the measurements are of films or were read off figures, and three doubtful ones were left out. Other studies of three of our worst misses, which we looked for only afterwards, differ from those used by up to tenfold and lie nearer to ours, so these figures may overstate our errors up to twofold."], "members": [{"member": "NiB (Cmcm)", "note": "In HSE06 the program warned of a possible lower state, with a gap or unpaired spins, though true metals can get that warning too. None was searched for.", "r²SCAN": 2.17, "PBEsol": 2.17, "RPBE": 2.15}, {"member": "TiNi (Cmcm)", "note": "In HSE06 the program warned of a possible lower state, with a gap or unpaired spins, though true metals can get that warning too. None was searched for.", "r²SCAN": -3.27, "PBEsol": -2.26, "RPBE": -4.37}, {"member": "ZrNi (Cmcm)", "note": "In HSE06 the program warned of a possible lower state, with a gap or unpaired spins, though true metals can get that warning too. None was searched for. Its lattice has imaginary harmonic phonons at 295 K in PBEsol, of up to 1.3i meV. Whether the real crystal keeps this structure wasn't calculated. There's no value in PBEsol.", "r²SCAN": -2.69, "RPBE": -2.5}, {"member": "LaNi (Cmcm)", "note": "In HSE06 the program warned of a possible lower state, with a gap or unpaired spins, though true metals can get that warning too. None was searched for. In r²SCAN its ρλ differs 2.3-fold between directions, so a polycrystal's Hall coefficient can lie far from this mean.", "r²SCAN": -0.722, "PBEsol": -0.462, "RPBE": -0.959}, {"member": "HfNi (Cmcm)", "note": "In HSE06 the program warned of a possible lower state, with a gap or unpaired spins, though true metals can get that warning too. None was searched for. In r²SCAN, PBEsol and RPBE the program warned that its phonons hadn't converged with their meshes.", "r²SCAN": -4.2, "PBEsol": -3.14, "RPBE": -3.37}], "agreement": {"margin": 0.05, "all methods": {"on_each_member's_sign": {"agree": 5, "disagree": 0}, "on_each_pair's_order": {"agree": 9, "disagree": 1}}, "RPBE against r²SCAN": {"on_each_member's_sign": {"agree": 5, "disagree": 0}, "on_each_pair's_order": {"agree": 9, "disagree": 1}, "mean_difference": -0.0674, "mean_absolute_difference_as_percent_of_the_mean_size": 18.2, "mean_absolute_difference_in_changes_between_members_as_percent_of_their_mean_size": 28.0}, "PBEsol against r²SCAN": {"on_each_member's_sign": {"agree": 4, "disagree": 0}, "on_each_pair's_order": {"agree": 6, "disagree": 0}, "mean_difference": 0.583, "mean_absolute_difference_as_percent_of_the_mean_size": 22.5, "mean_absolute_difference_in_changes_between_members_as_percent_of_their_mean_size": 18.1}}}, {"quantity": "the transverse magnetoresistance at 295 K, in 10 T and for a path of 10 nm, in %", "methods_and_checks": ["Plane-wave PAW DFT, on perfect crystals at zero pressure, some of which may really be disordered, or stable only at another pressure or temperature. The main method is r²SCAN. Every method takes the main one's 0 K lattice. The transport is semiclassical, and the scattering isn't calculated: all states are assumed to have equal paths. It's a mean over three axes at right angles, and has no lab check."], "members": [{"member": "NiB (Cmcm)", "note": "In HSE06 the program warned of a possible lower state, with a gap or unpaired spins, though true metals can get that warning too. None was searched for.", "r²SCAN": 0.69, "PBEsol": 0.77, "LAK": 0.72, "HSE06": 0.66}, {"member": "TiNi (Cmcm)", "note": "In HSE06 the program warned of a possible lower state, with a gap or unpaired spins, though true metals can get that warning too. None was searched for.", "r²SCAN": 1.2, "PBEsol": 1.4, "LAK": 1.1, "HSE06": 1.1}, {"member": "ZrNi (Cmcm)", "note": "In HSE06 the program warned of a possible lower state, with a gap or unpaired spins, though true metals can get that warning too. None was searched for. Its lattice has imaginary harmonic phonons at 295 K in PBEsol, of up to 1.3i meV. Whether the real crystal keeps this structure wasn't calculated.", "r²SCAN": 1.0, "PBEsol": 1.1, "LAK": 1.0, "HSE06": 0.9, "r²SCAN with spin–orbit coupling": 0.97}, {"member": "LaNi (Cmcm)", "note": "In HSE06 the program warned of a possible lower state, with a gap or unpaired spins, though true metals can get that warning too. None was searched for.", "r²SCAN": 1.5, "PBEsol": 1.4, "LAK": 1.5, "HSE06": 1.2, "r²SCAN with spin–orbit coupling": 1.5}, {"member": "HfNi (Cmcm)", "note": "In HSE06 the program warned of a possible lower state, with a gap or unpaired spins, though true metals can get that warning too. None was searched for.", "r²SCAN": 0.96, "PBEsol": 0.99, "LAK": 1.0, "HSE06": 0.93, "r²SCAN with spin–orbit coupling": 0.95}], "agreement": {"margin": 0.01, "all methods": {"on_each_member's_sign": {"agree": 5, "disagree": 0}, "on_each_pair's_order": {"agree": 8, "disagree": 1, "too_close_to_tell": 1}}, "PBEsol against r²SCAN": {"on_each_member's_sign": {"agree": 5, "disagree": 0}, "on_each_pair's_order": {"agree": 9, "disagree": 0, "too_close_to_tell": 1}, "mean_difference": 0.062, "mean_absolute_difference_as_percent_of_the_mean_size": 9.5, "mean_absolute_difference_in_changes_between_members_as_percent_of_their_mean_size": 36.0}, "LAK against r²SCAN": {"on_each_member's_sign": {"agree": 5, "disagree": 0}, "on_each_pair's_order": {"agree": 9, "disagree": 0, "too_close_to_tell": 1}, "mean_difference": -0.006, "mean_absolute_difference_as_percent_of_the_mean_size": 3.2, "mean_absolute_difference_in_changes_between_members_as_percent_of_their_mean_size": 16.7}, "HSE06 against r²SCAN": {"on_each_member's_sign": {"agree": 5, "disagree": 0}, "on_each_pair's_order": {"agree": 9, "disagree": 1}, "mean_difference": -0.112, "mean_absolute_difference_as_percent_of_the_mean_size": 10.5, "mean_absolute_difference_in_changes_between_members_as_percent_of_their_mean_size": 32.8}, "r²SCAN with spin–orbit coupling against r²SCAN": {"on_each_member's_sign": {"agree": 3, "disagree": 0}, "on_each_pair's_order": {"agree": 3, "disagree": 0}, "mean_difference": -0.0133, "mean_absolute_difference_as_percent_of_the_mean_size": 1.2, "mean_absolute_difference_in_changes_between_members_as_percent_of_their_mean_size": 5.6}}}]}